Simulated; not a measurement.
{"formula": "CaMg2(PO4)2", "space_group": "P-3", "property": "Bader charges", "method": {"name": "r²SCAN, with Bader's analysis of the density", "program": "our DFT code", "known_error": "In our tests on over 100 crystals, our DFT code's and VASP's mean charges of an element differed by 0.01 e in the median, and by about 0.3 e at most, in perchlorates, where our DFT code's match a calculation with all the electrons."}, "notes": ["A Bader charge is not an oxidation state: in a salt it's usually smaller, and in an alloy it also counts how the atoms share the space.", "Our own script averages the atoms' charges, and gives any maximum of the density on a bond between two like atoms of a non-metal or metalloid to those atoms.", "The remaining notes are on the crystal's structure and ground state.", "The gap in r²SCAN is typically 20 to 30% too narrow, by our tests."], "structure": {"cell": {"a": 5.152, "c": 7.576}, "sites": [["Ca", "1a", 0, 0, 0], ["Mg", "2d", "1/3", "2/3", 0.2958], ["P", "2d", "1/3", "2/3", 0.7439], ["O", "2d", "1/3", "2/3", 0.5448], ["O", "6g", 0.0411, 0.3946, 0.8137]], "relaxed_in": "r²SCAN", "starting_structure": "a calculated one, made by putting other elements into a structure from the Materials Project or the Crystallography Open Database and relaxing it with the learned potential PET-OMat"}, "values": {"mean_charges_e": {"Ca": 1.69, "Mg": 1.77, "P": 3.89, "O": -1.62}, "mean_basin_volumes_Å3": {"Ca": 12.3, "Mg": 5.2, "P": 2.8, "O": 17.4}}, "ground_state": {"method": "r²SCAN", "program": "our DFT code", "energy_above_hull_meV_per_atom": 26, "magnetic_order": "none"}, "notes_on_the_results": {"notes": ["The basins leave out 4% of the cell, where the density is under 0.001 electrons per bohr³."]}, "run_times": {"this_property": ["Our DFT code, r²SCAN single point with Bader charges (13 atoms, 245 k-points): 20 s on 4 vCPUs (AMD EPYC)."]}}